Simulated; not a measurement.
{"title": "Al in place of Si, by its depth in H-covered Si(111)", "sort": "surface segregation", "process": "epitaxy on Si from the vapour, or its doping, pretreatment or contamination", "equation": "Al (deep) + Si (shallow) → Al (shallow) + Si (deep)", "surface": "H-covered Si(111): unreconstructed. Each dangling bond bears H.", "series": [{"series": "surface segregation, as the dopant changes (crystal: Si; face: (111); cover: H)", "what_changes": "the dopant", "here": "Al"}, {"series": "surface segregation, as the face changes (dopant: Al; crystal: Si; cover: H)", "what_changes": "the face", "here": "(111)"}, {"series": "surface segregation, as the crystal changes (dopant: Al; face: (111); cover: H)", "what_changes": "the crystal", "here": "Si"}], "method": {"slab": "The slab has 12 atomic layers, and was built at the bulk's r²SCAN+rVV10 lattice constants. Its lowest two layers are held, as is the underside's ending of H. The top's reconstruction and cover were chosen, and weren't tested against others. The dopant was relaxed from the lattice's sites. No other form, such as an interstitial, was searched for. For this record DFT relaxed all but the 27 held atoms of the slab's 126 (AlSi₁₀₇H₁₈), in a periodic cell of 11.53 by 11.53 Å at 120° (1.15 nm²) that is 32.5 Å high.", "dft": "Plane-wave PAW DFT in our DFT code, with a cutoff of 510 eV (around which the plane waves fade out), a 2×2 mesh of k-points shifted from Γ by 0.5 and 0.5 of a step, Gaussian smearing of 0.02 eV and a dipole correction. Each gas is one molecule in a box, at the same cutoff. Structures were converged on r²SCAN+rVV10's own forces, to 0.03 eV/Å unless a doubt says otherwise, by our optimiser, in which a learned potential only chooses the next point. Each energy is then a single point with a search for lower electronic states, magnetic ones included. The values in HSE06-D3(BJ), rev-vdW-DF2 and RPBE are such single points on r²SCAN+rVV10's structures, and not those methods' own minima or saddles. RPBE has no dispersion term, so can put a state that dispersion binds, as it does a large adsorbed molecule, far too high.", "search": "Each slab was relaxed by DFT from the built lattice, with no search for rebuilt forms, so a lower form may exist."}, "known_errors": ["This sort of step missed our check against measurements. Against 6 measured segregation enthalpies on Si(001) and Ge(001), r²SCAN+rVV10 was off by 0.29 eV on average (53% of their mean size), and too low in 4. On the same structures the error was 0.30 eV (53%) in HSE06-D3(BJ), 0.26 eV (47%) in rev-vdW-DF2, 0.28 eV (51%) in RPBE. Of 9 differences over 0.3 eV between those cases, r²SCAN+rVV10 had the right sign in 8, and was off by 0.39 eV (72%) on average. The references are all one laboratory's, from growth that may not have reached equilibrium, and no compound was checked.", "On our structures, mostly of non-metals, VASP's single points repeated 133 of r²SCAN+rVV10's barriers to 0.008 eV on average (1% of their mean size), and 159 reaction energies to 0.012 eV (1%). A finer k-mesh moved such values by under 0.01 eV on average (under 1%), and by 0.17 eV at most.", "Segregation energies can depend more on the k-mesh than that average, where the dopant gives a carrier. A dopant can also give its carrier to the surface's own states, and its energy then needn't have levelled off by the deep reference's layer.", "Energies are electronic ones, extrapolated to no smearing, with no zero-point, thermal or entropy terms and no spin–orbit coupling. They hold for this slab and coverage, and the slab's size wasn't varied for this case."], "values": [{"quantity": "segregation energy to the top atomic layer", "definition": "The neutral slab's energy with the Al atom there, less that with it in the eighth atomic layer, so it's negative where the shallower site is favoured. There is one Al atom to 115 Å² of the face, so neither state is the dilute bulk's. In a covered site the Al atom starts bonded to that site's H.", "eV": {"r²SCAN+rVV10": 0.1, "HSE06-D3(BJ)": 0.09, "rev-vdW-DF2": 0.09, "RPBE": 0.12}, "agreement": "The slab's 3 methods with dispersion agree on the sign, and span 0.01 eV. RPBE, without dispersion, has the same sign as r²SCAN+rVV10."}, {"quantity": "segregation energy to the second atomic layer", "definition": "As for the value before, at this site.", "eV": {"r²SCAN+rVV10": 0.1, "HSE06-D3(BJ)": 0.1, "rev-vdW-DF2": 0.09, "RPBE": 0.11}, "agreement": "The slab's 3 methods with dispersion agree on the sign, and span 0.01 eV. RPBE, without dispersion, has the same sign as r²SCAN+rVV10."}, {"quantity": "segregation energy to the third atomic layer", "definition": "As for the value before, at this site.", "eV": {"r²SCAN+rVV10": -0.04, "HSE06-D3(BJ)": -0.04, "rev-vdW-DF2": -0.04, "RPBE": -0.04}, "agreement": "The slab's 3 methods with dispersion agree on the sign, and span 0.00 eV. RPBE, without dispersion, has the same sign as r²SCAN+rVV10."}, {"quantity": "segregation energy to the fourth atomic layer", "definition": "As for the value before, at this site.", "eV": {"r²SCAN+rVV10": 0.0, "HSE06-D3(BJ)": 0.0, "rev-vdW-DF2": 0.0, "RPBE": 0.0}, "agreement": "The slab's 3 methods with dispersion span 0.00 eV."}, {"quantity": "segregation energy to the top atomic layer, with that site's H gone to the gas as ½ H₂", "definition": "The energy of the slab with a bare Al atom in its top layer and of half a H₂ molecule, less that of the wholly covered slab with the Al atom in the eighth atomic layer.", "eV": {"r²SCAN+rVV10": 0.11, "HSE06-D3(BJ)": -0.17, "rev-vdW-DF2": 0.17, "RPBE": 0.16}, "agreement": "The slab's 3 methods with dispersion disagree on the sign, and span 0.34 eV, or 309% of r²SCAN+rVV10's value. RPBE, without dispersion, has the same sign as r²SCAN+rVV10."}], "notes": ["In HSE06-D3(BJ) the total moment of 5 of the states doesn't fit the number of electrons, since levels are partly filled over the k-points. A state with a gap may lie lower in that method."], "states": {"about": "All of these are r²SCAN+rVV10's, unless a key names another method. An atom's number is its place in the cell, and a bonded neighbour is any atom within about 1.3 times the sum of the covalent radii, which at a saddle can be a mere contact. Bader's charges are left out where their basins were doubtful, and on a slab with covalent bonds between like atoms, where their signs can mislead. Löwdin's are on another scale, and are too positive by the electrons that their orbitals miss, as their mean shows. A slab's gap and edges are those of the whole thin slab at its k-points, surface states and underside included, so they aren't the material's own. Those points omit Γ, so they can overstate even the slab's gap, and serve only to compare states. Where a molecule has no bound empty level, its LUMO is a state of its box. The dipole is the whole cell's, and is positive where its positive end is on top.", "each": [{"state": "Al in the top atomic layer", "formula": "AlSi₁₀₇H₁₈", "forms_relaxed_by_dft": 1, "bonded_neighbours_Å": {"Al5": "H125 1.59, Si17 2.42, Si14 2.48, Si18 2.48"}, "loewdin_charges_e": {"Al5": 0.21, "mean of all atoms": 0.04}, "gap_eV": {"r²SCAN+rVV10": 0.0, "HSE06-D3(BJ)": 0.0}, "dipole_e_Å": -0.24, "positions_Å": "Al5 1.91 5.56 24.27; Si14 1.96 3.32 23.19; Si17 0.02 6.65 23.21; Si18 3.87 6.63 23.19; H125 1.94 5.54 25.86"}, {"state": "Al in the second atomic layer", "formula": "AlSi₁₀₇H₁₈", "forms_relaxed_by_dft": 1, "bonded_neighbours_Å": {"Al14": "Si2 2.40, Si5 2.45, Si1 2.45, Si23 2.46"}, "loewdin_charges_e": {"Al14": 0.05, "mean of all atoms": 0.04}, "gap_eV": {"r²SCAN+rVV10": 0.0, "HSE06-D3(BJ)": 0.0}, "dipole_e_Å": -0.15, "positions_Å": "Si1 -0.10 2.18 24.08; Si2 3.93 2.17 24.08; Si5 1.91 5.65 24.08; Al14 1.94 3.32 23.37; Si23 1.92 3.33 20.90"}, {"state": "Al in the third atomic layer", "formula": "AlSi₁₀₇H₁₈", "forms_relaxed_by_dft": 1, "bonded_neighbours_Å": {"Al23": "Si31 2.41, Si14 2.43, Si32 2.45, Si28 2.45"}, "loewdin_charges_e": {"Al23": 0.05, "mean of all atoms": 0.04}, "gap_eV": {"r²SCAN+rVV10": 0.0, "HSE06-D3(BJ)": 0.0}, "dipole_e_Å": -0.12, "positions_Å": "Si14 1.93 3.32 23.40; Al23 1.91 3.33 20.97; Si28 1.95 1.07 20.03; Si31 -0.01 4.44 20.04; Si32 3.89 4.44 20.03"}, {"state": "Al in the fourth atomic layer", "formula": "AlSi₁₀₇H₁₈", "forms_relaxed_by_dft": 1, "bonded_neighbours_Å": {"Al31": "Si23 2.40, Si40 2.41, Si26 2.44, Si22 2.44"}, "loewdin_charges_e": {"Al31": 0.05, "mean of all atoms": 0.04}, "gap_eV": {"r²SCAN+rVV10": 0.0, "HSE06-D3(BJ)": 0.0}, "dipole_e_Å": -0.04, "positions_Å": "Si22 -1.98 3.31 20.91; Si23 1.96 3.31 20.90; Si26 -0.01 6.71 20.91; Al31 0.02 4.43 20.06; Si40 -0.01 4.44 17.65"}, {"state": "Al in the eighth atomic layer", "formula": "AlSi₁₀₇H₁₈", "forms_relaxed_by_dft": 1, "bonded_neighbours_Å": {"Al68": "Si56 2.40, Si77 2.40, Si55 2.43, Si59 2.44"}, "loewdin_charges_e": {"Al68": 0.04, "mean of all atoms": 0.04}, "gap_eV": {"r²SCAN+rVV10": 0.0, "HSE06-D3(BJ)": 0.0}, "dipole_e_Å": 0.04, "positions_Å": "Si55 -0.06 2.20 14.61; Si56 3.88 2.20 14.61; Si59 1.91 5.61 14.61; Al68 1.94 3.32 13.78; Si77 1.92 3.33 11.38"}, {"state": "Al in the top atomic layer, without that site's H", "formula": "AlSi₁₀₇H₁₇", "forms_relaxed_by_dft": 1, "bonded_neighbours_Å": {"Al5": "Si14 2.37, Si18 2.37, Si17 2.37"}, "loewdin_charges_e": {"Al5": 0.33, "mean of all atoms": 0.04}, "gap_eV": {"r²SCAN+rVV10": 1.04, "HSE06-D3(BJ)": 1.45}, "band_edges_from_the_vacuum_eV": {"r²SCAN+rVV10": {"highest_filled": -4.79, "lowest_empty": -3.75}, "HSE06-D3(BJ)": {"highest_filled": -5.0, "lowest_empty": -3.55}}, "dipole_e_Å": 0.07, "positions_Å": "Al5 1.93 5.54 23.59; Si14 1.93 3.21 23.20; Si17 -0.10 6.71 23.20; Si18 3.95 6.71 23.20"}, {"state": "H₂ in the gas", "formula": "H₂", "bonded_neighbours_Å": {"H1": "H2 0.74"}, "loewdin_charges_e": {"H1": 0.04, "mean of all atoms": 0.04}, "homo_lumo_gap_eV": {"r²SCAN+rVV10": 10.91, "HSE06-D3(BJ)": 11.48}}]}, "run_times": ["r²SCAN+rVV10 relaxation in our DFT code, with the learned potential PET-MAD choosing the steps, 6 runs (125 to 126 atoms): 45 to 664 s each on 16 vCPUs (AMD EPYC, Intel Xeon).", "r²SCAN+rVV10 single point in our DFT code, with a search for lower electronic states, 6 runs (125 to 126 atoms): 97 to 860 s each on 16 vCPUs (AMD EPYC, Intel Xeon).", "r²SCAN+rVV10 relaxation of a molecule in our DFT code, with the learned potential PET-MAD choosing the steps (2 atoms): 15 s on 8 vCPUs (AMD EPYC).", "r²SCAN+rVV10 single point of a molecule in our DFT code, with a search for lower electronic states (2 atoms): 18 s on 8 vCPUs (AMD EPYC).", "rev-vdW-DF2 single point in our DFT code, with a search for lower electronic states, 6 runs (125 to 126 atoms): 76 to 272 s each on 16 vCPUs (AMD EPYC, Intel Xeon).", "RPBE single point in our DFT code, with a search for lower electronic states, 6 runs (125 to 126 atoms): 60 to 389 s each on 16 vCPUs (AMD EPYC, Intel Xeon, Intel Xeon 6975P-C).", "HSE06-D3(BJ) single point in our DFT code, with a search for lower electronic states, 6 runs (125 to 126 atoms): 18 to 24 s each on one H100.", "rev-vdW-DF2 single point of a molecule in our DFT code, with a search for lower electronic states (2 atoms): 9 s on 8 vCPUs (AMD EPYC).", "RPBE single point of a molecule in our DFT code, with a search for lower electronic states (2 atoms): 6 s on 8 vCPUs (AMD EPYC).", "HSE06-D3(BJ) single point of a molecule in our DFT code, with a search for lower electronic states (2 atoms): 9 s on 8 vCPUs (AMD EPYC).", "ωB97M-V single point of a molecule in our DFT code, with a search for lower electronic states (2 atoms): 22 s on 8 vCPUs (AMD EPYC)."]}